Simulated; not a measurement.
{"formula": "BaAl4As2O12", "space_group": "I4/m", "property": "electronic permittivity and Born charges", "method": {"name": "HSE06 perturbation theory, with the ions held, on the structure from r²SCAN", "program": "dft", "known_error": "In our tests of HSE06 on 19 crystals without moments, the electronic permittivity was typically 2% from the measured one, and at worst 35% too low."}, "notes": ["The indices and the reflectance, at normal incidence, hold well below the gap and above the vibrations, and the polarisability is by Clausius and Mossotti's relation. A single permittivity is a mean over directions, and the single index and the reflectance follow from the mean electronic permittivity. The principal indices are listed lowest first, and the birefringence is their spread.", "Tensors have x along a and y in the plane of a and b, and a Born tensor is that of the atom at its site's listed position, with a row for each direction of the field. An element's sites are numbered in the structure's order.", "The structure's stability wasn't tested in HSE06.", "The remaining notes are on the crystal's structure and ground state.", "The gap in r²SCAN is typically 20 to 30% too narrow, by our tests."], "structure": {"cell": {"a": 9.646, "c": 8.463}, "sites": [["Ba", "4e", 0, 0, 0.2157], ["Al", "16i", 0.1499, 0.337, 0.1653], ["As", "8h", 0.1672, 0.6505, 0], ["O", "8h", 0.1565, 0.1989, 0], ["O", "8h", 0.1613, 0.4641, 0], ["O", "16i", 0.0429, 0.6681, 0.1625], ["O", "16i", 0.153, 0.2049, 0.3387]], "relaxed_in": "r²SCAN", "starting_structure": "a guess, made by putting other elements into another crystal's structure, and relaxing or resizing it with learned potentials"}, "values": {"electronic_permittivity": 3.25, "refractive_index": 1.8, "principal_refractive_indices": [1.795, 1.795, 1.822], "birefringence": 0.027, "reflectance_below_the_gap": 0.082, "electronic_polarisability_Å3_per_formula_unit": 20.2, "electronic_permittivity_tensor": [[3.22, 0, 0], [0, 3.22, 0], [0, 0, 3.32]], "born_charges_e": [{"site": "Ba", "mean": 2.88, "tensor": [[3.2, -0.06, 0], [0.06, 3.2, 0], [0, 0, 2.24]]}, {"site": "Al", "mean": 2.98, "tensor": [[3.03, -0.3, -0.13], [-0.3, 2.7, -0.19], [0.09, 0.04, 3.22]]}, {"site": "As", "mean": 4.49, "tensor": [[4.11, 0.4, 0], [0.3, 4.47, 0], [0, 0, 4.88]]}, {"site": "O1", "mean": -2.02, "tensor": [[-2.18, 0.17, 0], [0.11, -1.91, 0], [0, 0, -1.96]]}, {"site": "O2", "mean": -1.97, "tensor": [[-1.25, -0.03, 0], [-0.05, -2.76, 0], [0, 0, -1.9]]}, {"site": "O3", "mean": -1.98, "tensor": [[-2.43, 0.05, 0.22], [0.02, -1.39, -0.03], [0.17, -0.03, -2.12]]}, {"site": "O4", "mean": -1.97, "tensor": [[-1.83, 0.01, -0.12], [0.1, -1.91, -0.34], [-0.09, -0.33, -2.17]]}]}, "ground_state": {"method": "r²SCAN", "program": "dft", "energy_above_hull_meV_per_atom": 0, "magnetic_order": "none"}, "run_times": {"this_property": ["HSE06 single point (38 atoms, 2×2×2 k-mesh): 13 s on 16 vCPUs (AMD EPYC).", "HSE06 DFPT permittivity and Born charges with their ground state (38 atoms, 2×2×2 k-mesh, further k-points of its own for the field's response): 58 s on 16 vCPUs (AMD EPYC).", "Together these used 19 vCPU-minutes."]}}